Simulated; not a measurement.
{"material": "amorphous Sb₃₆Ge₃₄Te₃₀", "nominal_atomic_percent": {"Ge": 34.0, "Sb": 36.0, "Te": 30.0}, "how_its_cells_were_made": "A learned potential (a NEP) cooled 6 melts of about 100 atoms (starting temperature 1200 K) at 0.7 K/ps, under 0.3 GPa, and another, PET-MAD, annealed them. VASP, in r²SCAN+rVV10 without spin, then relaxed each glass's atoms and volume at 0 K. The melts were cooled under a load, which was chosen to bring six trial glasses near their measured densities. So fast a quench leaves more disorder than a real glass has, and the composition may really crystallise or unmix.", "cell": "Number 5 of 6. One cell's values scatter about the glass's.", "atoms_in_the_cell": {"Ge": 34, "Sb": 36, "Te": 30}, "structure": {"method": "A learned potential's quench, last relaxed in r²SCAN+rVV10 by our DFT code.", "cubic_cell_side_angstrom": 14.419, "positions_angstrom": {"Ge": [[8.3, 5.05, 0.18], [4.26, 6.39, 12.25], [11.93, 8.69, 5.19], [0.32, 3.36, 6.35], [3.36, 12.44, 1.57], [7.99, 9.15, 14.26], [10.72, 4.69, 13.95], [0.15, 2.51, 4.02], [2.66, 11.14, 6.2], [12.48, 1.67, 12.48], [13.99, 6.46, 3.13], [1.07, 9.11, 11.37], [12.93, 10.19, 0.17], [14.29, 9.3, 5.4], [8.33, 1.07, 10.58], [11.24, 7.1, 13.63], [12.62, 11.5, 2.18], [13.97, 4.15, 2.28], [8.29, 13.43, 12.14], [9.11, 10.98, 6.93], [6.06, 2.16, 5.45], [10.7, 12.79, 12.89], [1.83, 6.81, 11.98], [13.94, 8.47, 9.49], [9.41, 7.26, 9.53], [6.03, 10.65, 2.93], [7.55, 3.93, 11.0], [6.92, 13.08, 14.29], [7.72, 12.62, 8.41], [0.23, 11.05, 3.63], [9.12, 1.4, 6.82], [2.18, 10.34, 2.28], [5.34, 9.33, 6.95], [13.05, 1.19, 0.45]], "Sb": [[0.47, 10.44, 7.72], [11.62, 3.19, 1.55], [4.73, 13.68, 11.5], [6.11, 0.63, 1.57], [1.28, 14.19, 1.51], [13.56, 5.78, 6.78], [12.58, 0.68, 4.18], [1.55, 1.02, 13.25], [3.58, 1.15, 5.64], [5.09, 13.14, 3.52], [8.8, 1.02, 2.66], [13.6, 13.51, 6.4], [2.56, 1.93, 2.98], [8.44, 6.68, 4.64], [10.37, 3.24, 11.73], [1.83, 13.42, 11.08], [10.56, 10.15, 3.35], [5.66, 3.75, 3.32], [1.39, 7.02, 5.31], [5.22, 5.58, 0.27], [1.56, 3.88, 0.49], [6.65, 8.15, 9.04], [1.51, 13.11, 4.75], [5.47, 8.73, 11.59], [7.27, 3.23, 7.76], [5.22, 5.8, 8.15], [3.02, 7.73, 7.79], [7.64, 0.02, 5.07], [10.73, 8.96, 7.6], [2.03, 8.39, 0.4], [11.74, 6.13, 4.52], [13.54, 7.68, 0.76], [14.27, 5.29, 13.03], [12.07, 7.02, 10.91], [0.06, 3.03, 11.24], [14.0, 1.41, 8.13]], "Te": [[10.01, 14.19, 8.68], [2.82, 6.05, 1.98], [5.63, 8.3, 1.12], [10.89, 10.12, 12.96], [4.94, 11.95, 7.33], [8.48, 3.89, 2.93], [3.23, 10.19, 10.32], [3.6, 9.44, 4.33], [2.9, 3.79, 6.5], [8.28, 11.48, 1.45], [7.67, 2.54, 13.42], [4.67, 11.7, 13.77], [12.14, 10.68, 9.27], [11.27, 13.64, 0.99], [2.23, 0.76, 8.9], [10.49, 12.37, 5.18], [11.22, 2.59, 5.79], [0.64, 10.97, 13.29], [12.17, 4.45, 9.75], [9.52, 7.59, 1.53], [1.35, 6.12, 9.46], [7.54, 9.56, 5.22], [6.05, 0.81, 9.09], [5.62, 6.23, 4.74], [12.62, 13.75, 11.34], [8.07, 11.21, 10.71], [9.32, 5.53, 7.32], [4.3, 1.57, 13.1], [8.04, 6.48, 12.05], [4.66, 4.35, 10.62]]}}, "density": {"method": "The volume that VASP's r²SCAN+rVV10 gave after the learned potential's quench.", "known_error": "It was about 4% under the measured density in 32 chalcogenide glasses and films.", "g_per_cm3": 5.92}, "thermal_conductivity": {"method": "Calculated by the harmonic theory of Allen and Feldman, in r²SCAN+rVV10 without spin, by our plane-wave PAW DFT code. That relaxed the cell's atoms again at its volume, to 0.003 eV/Å, and found its force constants by perturbation theory, at 300 eV and Γ. They were interpolated to 4×4×4 wavevectors. The long-ranged forces of the Born charges are left out in this cell, where the filled and empty levels at that k-point, which may be a defect's, lie within 0.5 eV, and the levels there are smeared by 0.05 eV. A mode's diffusivity sums its couplings to the others by the heat flux, and we gave that sum's delta function a Gaussian's standard deviation of 0.33 meV, which is four spacings of the lower half of the modes. The modes have Bose–Einstein statistics, and the structure is frozen at every temperature. Anharmonicity, the long free paths of sound waves, any electrons' heat and a film's interfaces are left out.", "known_error": "It usually reads low, and it failed its check on changes. For about 35 chalcogenide glasses and films at room temperature, it gave a median of about 0.75 of the measured value, and 0.6 to 1.15 for eight in ten. Most bulk selenides read about 0.7, as did Ge₂Sb₂Te₅, the best-measured film, while one laboratory's films and two Te-rich glasses mostly read high. It followed the changes among bulk Ge–Ga–Se glasses, but among like tellurides it did worse than assuming none. Other temperatures are unchecked, and many such glasses soften or crystallise below 600 K.", "at_300_k_w_per_m_k": 0.185, "along_x_y_and_z_at_300_k_w_per_m_k": [0.19, 0.17, 0.194], "by_temperature_w_per_m_k": {"100 K": 0.172, "150 K": 0.18, "200 K": 0.183, "250 K": 0.184, "300 K": 0.185, "400 K": 0.186, "500 K": 0.186, "600 K": 0.186}}, "run_times": ["r²SCAN+rVV10 relaxation, perturbation theory and Allen–Feldman sums in our DFT code (100 atoms): 944 s on 16 vCPUs (AMD EPYC)."]}